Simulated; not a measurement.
{"formula": "Hf3Mn8Al", "space_group": "P3m1", "property": "orbital make-up of the electronic states", "method": {"name": "r²SCAN, with Löwdin's projections of the states", "program": "our DFT code", "known_error": "In our tests on 61 crystals, our DFT code and VASP agreed within 0.05 eV on a centre and 1 point on a share nine times in ten, but another choice of orbitals often changes a share by 10 to 60% of itself, and typically moves a centre by 0.1 eV, or by 0.3 for an early metal's d and 0.7 for a metal's p."}, "notes": ["Our DFT code projects the states on free atoms' orbitals, made orthogonal by Löwdin's method, and our own script averages over energy, so counts and shares are approximate.", "A shell's centre is the mean energy of the middle 80% of its filled states, over all its element's atoms, and its marks are the means around their 10% and 90% points. Its count includes its share of the bonds, so a formally empty shell has one too.", "Energies are from the Fermi level, and states are counted down to −12 eV, or −17 for Hf 5d and Al 3p. A shell may have gaps between its marks, so its centre is a mean and needn't be a level. Weight in a distant band can pull a mark far out, and the centre too.", "Densities of states are of both spins, and are converged to about 5%, except beside narrow peaks and in dips. Those at the Fermi level are averaged over about 0.1 eV, so beside a steep edge they take in its tail.", "The rest of the states lies in shells that aren't named, such as most elements' outer s, or in no orbital, as between the atoms. Most metals' empty p shells aren't projected on, so their neighbours' counts and shares take in part of that weight.", "These states are calculated without spin–orbit coupling, which would split Hf 5d.", "The remaining notes are on the crystal's structure and ground state.", "r²SCAN can give a metal moments that are too large, or that the real one lacks, and can choose the wrong order.", "r²SCAN's large moments on Mn made several metals' volumes over 5% too large in our tests."], "caution": "The crystal's structure or ground state is in some doubt; see the notes after the results.", "values": {"filled_shells": {"Hf 5d": {"electrons_per_atom": 3.3, "centre_eV": -2.01, "lower_mark_eV": -4.4, "upper_mark_eV": -0.3}, "Mn 3d": {"electrons_per_atom": 5.7, "centre_eV": -2.68, "lower_mark_eV": -4.1, "upper_mark_eV": -0.7}, "Al 3p": {"electrons_per_atom": 2.7, "centre_eV": -3.1, "lower_mark_eV": -5.6, "upper_mark_eV": -0.8}}, "states_at_the_fermi_level_per_eV_per_atom": 0.62, "mean_states_per_eV_per_atom_in_ranges_from_the_fermi_level": {"−1.5 to 0 eV": 0.94, "−0.3 to 0 eV": 0.86, "0 to 0.3 eV": 0.6, "0 to 1.5 eV": 0.95}, "shares_at_the_fermi_level_percent": {"Mn 3d": 57, "Hf 5d": 24, "Al 3p": 3, "the rest": 17}, "states_at_the_fermi_level_per_eV_per_atom_of_its_element": {"Hf 5d": 0.59, "Mn 3d": 0.53, "Al 3p": 0.2}}, "structure": {"cell": {"a": 5.094, "c": 8.132}, "sites": [["Hf", "1a", 0, 0, 0], ["Hf", "1a", 0, 0, 0.3653], ["Hf", "1b", "1/3", "2/3", 0.5137], ["Mn", "1c", "2/3", "1/3", 0.4345], ["Mn", "1c", "2/3", "1/3", 0.9352], ["Mn", "3d", 0.495, 0.505, 0.1853], ["Mn", "3d", 0.8382, 0.1618, 0.6888], ["Al", "1b", "1/3", "2/3", 0.8774]], "relaxed_in": "r²SCAN", "starting_structure": "a calculated one, made by putting other elements into a structure from the Materials Project or the Crystallography Open Database and relaxing it with the learned potential PET-OMat"}, "ground_state": {"method": "r²SCAN", "program": "our DFT code", "energy_above_hull_meV_per_atom": 35, "magnetic_order": "antiferromagnetic"}, "notes_on_the_results": {"notes": ["Within 1.5 eV of the Fermi level the density of states, per eV and atom and averaged over about 0.1 eV, is highest (1.25) at +1.25 eV. Within 1.5 eV of the Fermi level it is lowest (0.58) at +0.25 eV.", "The remaining notes are on the crystal's structure and ground state.", "A non-collinear magnetic order, of which none was calculated, is likely to be lower.", "In its magnetic order, a distortion strains the crystal by up to 1.4% and shifts atoms by up to 0.06 Å, which is averaged out in the structure that is given."]}, "run_times": {"this_property": ["Our DFT code, r²SCAN single point with density of states (24 atoms, 140 k-points, 832-point k-mesh for the density of states, spin-polarised): 6.1 min on 16 vCPUs (AMD EPYC)."]}}